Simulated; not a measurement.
{"formula": "Li2In2SiSe6", "space_group": "Cc", "property": "band gap", "method": {"name": "HSE06, without phonons or spin–orbit coupling, but for the values that name the coupling", "program": "dft", "known_error": "In our tests on 150 semiconductors to which it gave 1 to 4 eV, HSE06 missed the measured gap by 0.3 eV on average, and was up to about 1 eV too narrow in ionic ones."}, "values": {"band_gap_eV": 2.46, "gap_type": "direct", "valence_top_at": "Γ", "conduction_bottom_at": "Γ", "least_direct_gap_eV": 2.46, "band_gap_with_spin_orbit_eV": 2.42}, "structure": {"cell": {"a": 12.67, "b": 7.368, "c": 12.614, "beta": 109.92}, "sites": [["Li", "4a", 0, 0.1016, 0], ["Li", "4a", 0.2102, 0.3007, 0.6654], ["In", "4a", 0.0222, 0.4035, 0.3127], ["In", "4a", 0.3441, 0.0674, 0.0095], ["Si", "4a", 0.2749, 0.2328, 0.2516], ["Se", "4a", 0.0178, 0.2544, 0.4978], ["Se", "4a", 0.1979, 0.2638, 0.0627], ["Se", "4a", 0.2044, 0.0191, 0.8029], ["Se", "4a", 0.2305, 0.4795, 0.335], ["Se", "4a", 0.3959, 0.2364, 0.6222], ["Se", "4a", 0.4635, 0.2485, 0.3021]], "relaxed_in": "r²SCAN+rVV10", "starting_structure": "a measured one from the Crystallography Open Database"}, "measured": ["The measured optical gap is 2.54 eV, at an unstated temperature, taken here to be of the form with space group Cc (quoted by Zhou et al., Inorganic Chemistry Frontiers, 2022).", "A measured optical gap includes the effect of vibrations, which usually narrow it, by as much as 1 eV in the widest gaps. The exciton's binding lowers it too, and only some calculations include that. It can lie above a calculated one where the gap is indirect or forbidden, or where it is read from a Tauc plot, which depends on the kind of transition that is assumed."], "ground_state": {"method": "r²SCAN+rVV10", "program": "dft", "energy_above_hull_meV_per_atom": 0, "band_gap_eV": 1.95, "magnetic_order": "none"}, "notes_on_the_results": {"notes": ["The gap with spin–orbit coupling is HSE06's, less the 0.04 eV that the coupling takes from the gap in r²SCAN on this structure."]}, "run_times": {"this_property": ["HSE06 single point with band energies (22 atoms, 24 k-points, bands at 2 k-points): 54 s on 32 vCPUs (AMD EPYC).", "r²SCAN single point (22 atoms, 24 k-points): 23 s on 4 vCPUs (AMD EPYC).", "r²SCAN single point (22 atoms, 75 k-points): 15 s on 16 vCPUs (AMD EPYC).", "r²SCAN single point with band energies (22 atoms, 24 k-points, bands at 54 k-points): 36 s on 16 vCPUs (Intel Xeon).", "r²SCAN single point with band energies (22 atoms, 24 k-points, bands at 5 k-points): 22 s on 4 vCPUs (AMD EPYC).", "r²SCAN+SOC single point with band energies (22 atoms, 24 k-points, with a search for the band edges over many further k-points): 2.9 min on 16 vCPUs (Intel Xeon).", "Together these used 91 vCPU-minutes.", "Of these, the runs added for a study of the band edges with spin–orbit coupling (methods run: r²SCAN, r²SCAN+SOC) used 62 vCPU-minutes.", "A calculation may also rest on runs that weren't added for it."]}}